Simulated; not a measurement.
{"formula": "AgAsOF4", "space_group": "P2_1/c", "property": "refractive index and optical absorption", "method": {"name": "r²SCAN by independent particles, moved to HSE06's gap, without excitons, local fields, phonons or spin–orbit coupling", "program": "dft", "known_error": "In our tests on 54 crystals with direct gaps over 1.2 eV, it missed the refractive index measured below the gap by 3% on average, while Abbe numbers were about a quarter too high, and absorption near the edge was often only half the measured."}, "notes": ["The onsets share the error of HSE06's gap. In our tests on 80 compounds of Cu or Ag, HSE06 missed the measured gap by 0.35 eV on average, and was usually too narrow.", "The remaining notes are on the crystal's structure and ground state.", "r²SCAN puts Cu's and Ag's filled d levels too high, so such a compound's gap is typically 1 to 2 eV too narrow, and can close."], "caution": "Some of these results are doubtful; see the notes after them.", "values": {"refractive_index_at_long_wavelengths": 1.6, "electronic_permittivity": 2.57, "refractive_index_at_589_nm": 1.62, "refractive_index_at_589_nm_by_polarisation": {"at 36° from a": 1.61, "along b": 1.63, "at 24° from c": 1.63}, "birefringence_at_long_wavelengths": 0.024, "birefringence_at_589_nm": 0.026, "abbe_number": 49, "onset_of_direct_absorption_at_1_per_μm_eV": 4.23, "onset_above_band_gap_eV": 0.57, "onset_of_direct_absorption_at_10_per_μm_eV": 6.6, "direct_absorption_at_589_nm_per_μm": 0, "efficiency_of_an_ideal_solar_cell_0.5_μm_thick_by_direct_absorption_percent": 0.1}, "structure": {"cell": {"a": 4.94, "b": 6.073, "c": 12.44, "beta": 102.05}, "sites": [["Ag", "4e", 0.121, 0.1441, 0.1387], ["As", "4e", 0.4553, 0.1316, 0.4097], ["O", "4e", 0.3458, 0.1105, 0.5393], ["F", "4e", 0.1716, 0.5262, 0.837], ["F", "4e", 0.2499, 0.1363, 0.8694], ["F", "4e", 0.2693, 0.6861, 0.5356], ["F", "4e", 0.423, 0.6345, 0.2121]], "relaxed_in": "r²SCAN", "starting_structure": "a guess, made by putting other elements into another crystal's structure, and relaxing or resizing it with learned potentials"}, "ground_state": {"method": "r²SCAN", "program": "dft", "energy_above_hull_meV_per_atom": 0, "magnetic_order": "none"}, "notes_on_the_results": {"notes": ["Every transition is moved up by 1.47 eV, which makes the least direct gap 3.66 eV, as in HSE06. That is also its band gap.", "The transition across r²SCAN's least direct gap, at Γ, is weak: its Kane energy 2|p|²/m is 0.01 eV, as a mean over polarisations. No transition at that point up to 3.0 eV higher has a mean Kane energy of 1 eV.", "Direct absorption that is under 1 per μm, but can still matter in a thick piece, begins at the least direct gap of 3.66 eV.", "Some polarisation reaches 1 per μm at 3.91 eV, and at 4.68 eV all of them do, a spread of 0.77 eV. The first polarisation lies at 34° from a and the last at 34° from c, 78° apart.", "Up to 11 eV, the mean ε₂, smoothed by 0.1 eV, has peaks of 0.49 at 5.5 eV, 0.85 at 7.9 eV, 1.2 at 9.3 eV and 1.8 at 10.5 eV.", "Spin–orbit coupling, which is left out, narrows the band gap by 0.06 eV, and may move the onsets by as much."]}, "run_times": {"this_property": ["HSE06 single point with band energies (28 atoms, 30 k-points, bands at 6 k-points): 56 s on 16 vCPUs (AMD EPYC).", "r²SCAN single point with independent-particle optics (28 atoms, 48 k-points, 24-point k-mesh for the optics, 216 bands, k·p interpolation between the k-points): 63 s on 4 vCPUs (AMD EPYC).", "r²SCAN single point with independent-particle optics (28 atoms, 48 k-points, 1 k-point for the optics, 40 empty bands): 40 s on 4 vCPUs (AMD EPYC).", "Together these used 22 vCPU-minutes."]}}